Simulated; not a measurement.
{"material": "amorphous Ta₂Zr₂O₉ on Ge₇Sn", "family": "amorphous insulators on silicon, germanium and other cubic channels", "design": {"channel": "Ge7Sn", "host": "Ta", "guest": "Zr", "share": 0.5, "nitrogen": 0}, "what": "one periodic stack of amorphous Ta₂Zr₂O₉ and Ge₇Sn(001), with two interfaces", "formula": "Sn12Ta20Zr20Ge76O106", "method": "A stack is periodic, with two abrupt interfaces on Ge₇Sn(001), and has no native oxide, interlayer, hydrogen or fixed charge. The insulator has just enough extra anions to take the electrons of the faces' cut bonds. The channel is an unstrained, ordered cell of eight atoms, and not a random alloy. The insulator was melted and quenched between the faces by the learned potential PET-MAD, with every mass set to 25 u, under restraints that keep the channel whole, its back bonds free of anions, the anions apart and the film unpolarised. Then r²SCAN relaxed it for up to about eight steps at one k-point, with the channel's inner planes held, and lined up the two sides by the potentials at their atoms. The insulator's edges are medians over 6 cells of the glass alone, which PET-MAD quenched and r²SCAN relaxed. They are from PBE0 with 1/ε∞ of exact exchange, in one snapshot of PET-MAD's zero-point and 300 K vibrations. The channel's edges are HSE06's at r²SCAN's lattice, with the valence edge raised as spin–orbit coupling raises r²SCAN's. The code is our DFT code, but for the channel's lattice and spin–orbit shift and the glass's ε∞, which are VASP's.", "check_against_measurements": {"summary": "This method failed its check, against internal photoemission from one group on 12 channels and photoemission from seven groups on silicon. Between channels, a change in the insulator's conduction edge over the channel's valence edge was 0.68 eV off (root mean square), where 0.5 was allowed and predicting no change gives 0.70. A change of insulator was 0.69 eV off for electrons, against 0.64, and 0.87 for holes, against 0.92. Without silica, both were about twice as far off as predicting no change. Against internal photoemission, the conduction edges of insulators other than silica lay 0.5 eV too low on silicon, on average, and 0.5 eV too high on germanium. Barriers for holes were 0.7 eV too high on average, and Al₂O₃'s and HfO₂'s on silicon 0.9 to 2.3 eV too high. Nine of the alloy channels weren't compared, SiGe among them. The channel's gap, which the barrier for electrons subtracts, is unchecked, as are the density, the permittivity and the bonds.", "properties": {}}, "caveats": ["The potential feels no long-range field, and it sets where the ions near the interface end up, and so the interface's dipole. Melting eight pairs again in r²SCAN moved their mean barriers by up to 0.7 eV, and the standard errors leave that out.", "A stack has a gap if r²SCAN gives it over 0.3 eV at its one k-point. The others are averaged in, and the mean is unsound if they are the majority.", "By our own rule, a cell is partly crystallised if its cations' strongest Bragg peak is over half a perfect crystal's. Glassy ones have 0.15 to 0.4 of it, and some lie between.", "The hybrid's gaps of these glasses can miss those of real films by about 2 eV either way. Silica's is 9.9 eV against a measured 8.9 (Afanas'ev and Stesmans, 2000)."], "caution": "Some of these results are doubtful; see the notes after them.", "this_stack": {"electron_barrier_ev": 1.87, "hole_barrier_ev": 3.663, "r2scan_gap_at_one_k_point_ev": 0.68}, "mean_of_all_stacks": {"electron_barrier_ev": 2.338, "hole_barrier_ev": 3.195, "percent_with_a_gap": 90.0}, "partly_crystallised": false, "strongest_bragg_peak_of_the_cations": 0.224, "mean_atom_of_the_channel_faces": {"bonds_to_insulator_anions": 2.062, "bonds_to_insulator_cations": 0.0, "bonds_along_the_face": 0.0, "share_with_under_four_bonds": 0.0}, "largest_force_left_ev_angstrom": 0.214, "quench_ps": 13.8, "structure_from_learned_potential": {"lattice_angstrom": [[11.592, 0.0, 0.0], [0.0, 11.592, 0.0], [0.0, 0.0, 32.194]], "sites_fractional": [["Ge", 0.0142, 0.0156, 0.4571], ["Ge", 0.2016, 0.2283, 0.4469], ["Ge", 0.9863, 0.4754, 0.4528], ["Ge", 0.2595, 0.7903, 0.4497], ["Ge", 0.486, 0.964, 0.4555], ["Ge", 0.7718, 0.2848, 0.4567], ["Ge", 0.5126, 0.5136, 0.4596], ["Ge", 0.7066, 0.7213, 0.4478], ["Ge", 0.106, 0.3665, 0.402], ["Sn", 0.3792, 0.1258, 0.4118], ["Ge", 0.1238, 0.8921, 0.4049], ["Sn", 0.3619, 0.6182, 0.4111], ["Ge", 0.6264, 0.383, 0.4106], ["Sn", 0.8619, 0.121, 0.4102], ["Ge", 0.6076, 0.8625, 0.4038], ["Sn", 0.8755, 0.6251, 0.4073], ["Ge", 0.9897, 0.242, 0.3587], ["Ge", 0.2525, 0.0047, 0.36], ["Ge", 0.0059, 0.7581, 0.3618], ["Ge", 0.2394, 0.4903, 0.3615], ["Ge", 0.5062, 0.2568, 0.3638], ["Ge", 0.7382, 0.9891, 0.3621], ["Ge", 0.4898, 0.7411, 0.3595], ["Ge", 0.7463, 0.4966, 0.3607], ["Ge", 0.125, 0.125, 0.3166], ["Ge", 0.375, 0.375, 0.3166], ["Ge", 0.125, 0.625, 0.3166], ["Ge", 0.375, 0.875, 0.3166], ["Ge", 0.625, 0.125, 0.3166], ["Ge", 0.875, 0.375, 0.3166], ["Ge", 0.625, 0.625, 0.3166], ["Ge", 0.875, 0.875, 0.3166], ["Ge", 0.0041, 0.9959, 0.273], ["Ge", 0.2459, 0.2541, 0.273], ["Ge", 0.0041, 0.4959, 0.273], ["Ge", 0.2459, 0.7541, 0.273], ["Ge", 0.5041, 0.9959, 0.273], ["Ge", 0.7459, 0.2541, 0.273], ["Ge", 0.5041, 0.4959, 0.273], ["Ge", 0.7459, 0.7541, 0.273], ["Ge", 0.125, 0.375, 0.2265], ["Sn", 0.375, 0.125, 0.2265], ["Ge", 0.125, 0.875, 0.2265], ["Sn", 0.375, 0.625, 0.2265], ["Ge", 0.625, 0.375, 0.2265], ["Sn", 0.875, 0.125, 0.2265], ["Ge", 0.625, 0.875, 0.2265], ["Sn", 0.875, 0.625, 0.2265], ["Ge", 0.0041, 0.2541, 0.18], ["Ge", 0.2459, 0.9959, 0.18], ["Ge", 0.0041, 0.7541, 0.18], ["Ge", 0.2459, 0.4959, 0.18], ["Ge", 0.5041, 0.2541, 0.18], ["Ge", 0.7459, 0.9959, 0.18], ["Ge", 0.5041, 0.7541, 0.18], ["Ge", 0.7459, 0.4959, 0.18], ["Ge", 0.125, 0.125, 0.1365], ["Ge", 0.375, 0.375, 0.1365], ["Ge", 0.125, 0.625, 0.1365], ["Ge", 0.375, 0.875, 0.1365], ["Ge", 0.625, 0.125, 0.1365], ["Ge", 0.875, 0.375, 0.1365], ["Ge", 0.625, 0.625, 0.1365], ["Ge", 0.875, 0.875, 0.1365], ["Ge", 0.9987, 0.9961, 0.0886], ["Ge", 0.2434, 0.2616, 0.097], ["Ge", 0.9988, 0.5, 0.0926], ["Ge", 0.2505, 0.753, 0.0907], ["Ge", 0.5103, 0.9886, 0.0954], ["Ge", 0.7499, 0.2549, 0.0915], ["Ge", 0.5001, 0.4982, 0.0913], ["Ge", 0.7572, 0.7475, 0.0934], ["Ge", 0.13, 0.3799, 0.0502], ["Sn", 0.3841, 0.134, 0.0578], ["Ge", 0.1257, 0.8656, 0.0423], ["Sn", 0.3905, 0.6406, 0.041], ["Ge", 0.6316, 0.3833, 0.047], ["Sn", 0.8847, 0.1411, 0.0392], ["Ge", 0.6375, 0.8757, 0.0502], ["Sn", 0.9143, 0.6595, 0.0432], ["Ge", 0.0528, 0.2471, 0.9958], ["Ge", 0.235, 0.0294, 0.0123], ["Ge", 0.0996, 0.7501, 0.9734], ["Ge", 0.2359, 0.5151, 0.0041], ["Ge", 0.5241, 0.2311, 0.0051], ["Ge", 0.7283, 0.0173, 0.0019], ["Ge", 0.5546, 0.7459, 0.9976], ["Ge", 0.75, 0.5325, 0.01], ["O", 0.9691, 0.2764, 0.8096], ["O", 0.3839, 0.5204, 0.8843], ["O", 0.7565, 0.9602, 0.8758], ["Zr", 0.6979, 0.108, 0.909], ["Zr", 0.418, 0.5564, 0.5693], ["O", 0.9948, 0.1975, 0.7263], ["O", 0.9282, 0.9021, 0.5937], ["O", 0.9077, 0.2464, 0.6611], ["O", 0.61, 0.7887, 0.7424], ["Zr", 0.3705, 0.1804, 0.8255], ["O", 0.1648, 0.7592, 0.4911], ["O", 0.8819, 0.3806, 0.4751], ["O", 0.7573, 0.7909, 0.6628], ["O", 0.0129, 0.812, 0.874], ["O", 0.353, 0.9875, 0.9812], ["O", 0.4751, 0.2151, 0.5044], ["O", 0.645, 0.3303, 0.7713], ["Zr", 0.4085, 0.0786, 0.9318], ["Ta", 0.9728, 0.8982, 0.7624], ["O", 0.0694, 0.5412, 0.7992], ["Zr", 0.8363, 0.1319, 0.7071], ["Zr", 0.2926, 0.2645, 0.7107], ["O", 0.7321, 0.1686, 0.8464], ["O", 0.3614, 0.194, 0.8883], ["O", 0.5357, 0.4703, 0.7288], ["O", 0.8535, 0.3824, 0.7337], ["Ta", 0.8419, 0.1826, 0.6075], ["O", 0.7993, 0.1465, 0.7705], ["O", 0.6228, 0.0064, 0.7588], ["Ta", 0.1377, 0.4457, 0.9203], ["Zr", 0.4167, 0.637, 0.8438], ["Zr", 0.8722, 0.8481, 0.9098], ["O", 0.019, 0.7239, 0.6501], ["O", 0.4674, 0.3267, 0.8412], ["O", 0.9598, 0.9569, 0.5042], ["Zr", 0.7187, 0.5905, 0.8467], ["O", 0.3731, 0.8712, 0.4733], ["O", 0.1191, 0.592, 0.9762], ["O", 0.0431, 0.5022, 0.723], ["O", 0.4208, 0.2424, 0.9638], ["O", 0.2927, 0.1984, 0.563], ["O", 0.1555, 0.3109, 0.67], ["O", 0.6127, 0.6249, 0.4755], ["Zr", 0.7273, 0.0143, 0.8104], ["O", 0.6018, 0.8806, 0.8249], ["Zr", 0.3874, 0.2139, 0.6145], ["O", 0.5734, 0.6704, 0.872], ["Zr", 0.6128, 0.1263, 0.5354], ["O", 0.2754, 0.9953, 0.9041], ["O", 0.7352, 0.832, 0.5654], ["O", 0.3105, 0.4623, 0.7133], ["O", 0.0597, 0.7732, 0.791], ["Ta", 0.503, 0.9074, 0.7766], ["O", 0.4039, 0.8019, 0.8785], ["O", 0.8508, 0.9032, 0.8005], ["Ta", 0.1982, 0.513, 0.7598], ["Zr", 0.7007, 0.47, 0.6049], ["O", 0.0651, 0.5362, 0.4945], ["O", 0.8857, 0.6514, 0.8253], ["O", 0.5903, 0.5391, 0.5702], ["Zr", 0.7319, 0.9199, 0.6179], ["O", 0.8953, 0.9655, 0.7176], ["O", 0.3253, 0.8615, 0.6613], ["O", 0.5546, 0.4389, 0.9386], ["O", 0.8761, 0.7336, 0.7431], ["O", 0.762, 0.7332, 0.8928], ["O", 0.5432, 0.0101, 0.9018], ["O", 0.796, 0.4759, 0.8009], ["O", 0.7593, 0.3174, 0.5891], ["Ta", 0.698, 0.3693, 0.9258], ["Ta", 0.0193, 0.3446, 0.6962], ["O", 0.7487, 0.5661, 0.7162], ["O", 0.6164, 0.4487, 0.6593], ["O", 0.695, 0.2463, 0.6949], ["O", 0.968, 0.1672, 0.5797], ["O", 0.33, 0.5087, 0.7967], ["Ta", 0.1239, 0.6486, 0.5316], ["O", 0.7956, 0.2341, 0.932], ["O", 0.8238, 0.5928, 0.6026], ["O", 0.6117, 0.1117, 0.9801], ["Ta", 0.248, 0.9855, 0.6972], ["O", 0.6555, 0.6357, 0.9873], ["O", 0.2716, 0.5904, 0.5382], ["O", 0.0471, 0.3377, 0.9502], ["O", 0.4477, 0.4606, 0.5064], ["O", 0.056, 0.5622, 0.8885], ["O", 0.4088, 0.7679, 0.7937], ["O", 0.3881, 0.2687, 0.7651], ["Ta", 0.8692, 0.8414, 0.5321], ["O", 0.5689, 0.9946, 0.5], ["O", 0.0303, 0.036, 0.787], ["O", 0.5043, 0.6608, 0.675], ["Ta", 0.0646, 0.8559, 0.6188], ["Zr", 0.5947, 0.8354, 0.8903], ["Ta", 0.442, 0.4918, 0.6766], ["Zr", 0.4202, 0.3612, 0.9066], ["O", 0.1142, 0.1241, 0.4729], ["O", 0.7887, 0.4497, 0.9659], ["O", 0.2194, 0.6611, 0.744], ["O", 0.7777, 0.9721, 0.9515], ["O", 0.5523, 0.8153, 0.95], ["O", 0.7408, 0.4384, 0.8751], ["O", 0.3633, 0.5394, 0.6296], ["O", 0.203, 0.1887, 0.8183], ["O", 0.2756, 0.4444, 0.9558], ["Zr", 0.9101, 0.5555, 0.7643], ["O", 0.2188, 0.697, 0.842], ["O", 0.2128, 0.3663, 0.8827], ["O", 0.5669, 0.5503, 0.8127], ["O", 0.408, 0.3748, 0.5791], ["O", 0.5644, 0.9006, 0.6342], ["O", 0.1527, 0.1345, 0.9824], ["Ta", 0.6887, 0.3918, 0.717], ["O", 0.1901, 0.7793, 0.9306], ["O", 0.7406, 0.0679, 0.5754], ["O", 0.2204, 0.9164, 0.8279], ["O", 0.4173, 0.3257, 0.6655], ["O", 0.4326, 0.7288, 0.5889], ["O", 0.1487, 0.7875, 0.5782], ["Ta", 0.0813, 0.19, 0.7815], ["Ta", 0.733, 0.7278, 0.7143], ["Zr", 0.2397, 0.8131, 0.7786], ["O", 0.209, 0.1168, 0.7332], ["O", 0.7149, 0.2259, 0.502], ["Ta", 0.4547, 0.7854, 0.6411], ["O", 0.784, 0.8036, 0.4847], ["O", 0.3267, 0.1172, 0.6673], ["O", 0.1368, 0.8971, 0.7312], ["O", 0.8005, 0.056, 0.6501], ["Ta", 0.0462, 0.6738, 0.8436], ["O", 0.4379, 0.0318, 0.8085], ["Ta", 0.3634, 0.3056, 0.526], ["Zr", 0.7945, 0.2914, 0.8064], ["O", 0.1513, 0.3331, 0.7501], ["O", 0.3592, 0.9229, 0.7391], ["Ta", 0.251, 0.8538, 0.8813], ["O", 0.5223, 0.1527, 0.5898], ["Ta", 0.9719, 0.5841, 0.6227], ["O", 0.131, 0.9713, 0.6521], ["O", 0.0758, 0.5524, 0.5825], ["O", 0.9563, 0.4539, 0.6534], ["Zr", 0.4833, 0.4127, 0.7874], ["O", 0.9581, 0.7133, 0.5388], ["O", 0.5867, 0.247, 0.9075], ["O", 0.2422, 0.3248, 0.4875], ["O", 0.9574, 0.7826, 0.9582]]}, "structure_after_r2scan": {"lattice_angstrom": [[11.592, 0.0, 0.0], [0.0, 11.592, 0.0], [0.0, 0.0, 32.194]], "sites_fractional": [["Ge", 0.0229, 0.0145, 0.4547], ["Ge", 0.2083, 0.2262, 0.4452], ["Ge", 0.9904, 0.4691, 0.45], ["Ge", 0.267, 0.7863, 0.4474], ["Ge", 0.489, 0.9606, 0.4527], ["Ge", 0.7772, 0.282, 0.4536], ["Ge", 0.5201, 0.5148, 0.4569], ["Ge", 0.711, 0.7215, 0.4458], ["Ge", 0.1107, 0.3621, 0.4007], ["Sn", 0.3845, 0.125, 0.4114], ["Ge", 0.1295, 0.8891, 0.4043], ["Sn", 0.3662, 0.615, 0.4097], ["Ge", 0.6316, 0.3818, 0.41], ["Sn", 0.8672, 0.1173, 0.4095], ["Ge", 0.6113, 0.8607, 0.4023], ["Sn", 0.8801, 0.6239, 0.4075], ["Ge", 0.9907, 0.2414, 0.3576], ["Ge", 0.2543, 0.0055, 0.3595], ["Ge", 0.007, 0.7581, 0.361], ["Ge", 0.2402, 0.4898, 0.3601], ["Ge", 0.5082, 0.2576, 0.3627], ["Ge", 0.7396, 0.9895, 0.3608], ["Ge", 0.4913, 0.7415, 0.3583], ["Ge", 0.7488, 0.4982, 0.3601], ["Ge", 0.125, 0.125, 0.3166], ["Ge", 0.375, 0.375, 0.3166], ["Ge", 0.125, 0.625, 0.3166], ["Ge", 0.375, 0.875, 0.3166], ["Ge", 0.625, 0.125, 0.3166], ["Ge", 0.875, 0.375, 0.3166], ["Ge", 0.625, 0.625, 0.3166], ["Ge", 0.875, 0.875, 0.3166], ["Ge", 0.0041, 0.9959, 0.273], ["Ge", 0.2459, 0.2541, 0.273], ["Ge", 0.0041, 0.4959, 0.273], ["Ge", 0.2459, 0.7541, 0.273], ["Ge", 0.5041, 0.9959, 0.273], ["Ge", 0.7459, 0.2541, 0.273], ["Ge", 0.5041, 0.4959, 0.273], ["Ge", 0.7459, 0.7541, 0.273], ["Ge", 0.125, 0.375, 0.2265], ["Sn", 0.375, 0.125, 0.2265], ["Ge", 0.125, 0.875, 0.2265], ["Sn", 0.375, 0.625, 0.2265], ["Ge", 0.625, 0.375, 0.2265], ["Sn", 0.875, 0.125, 0.2265], ["Ge", 0.625, 0.875, 0.2265], ["Sn", 0.875, 0.625, 0.2265], ["Ge", 0.0041, 0.2541, 0.18], ["Ge", 0.2459, 0.9959, 0.18], ["Ge", 0.0041, 0.7541, 0.18], ["Ge", 0.2459, 0.4959, 0.18], ["Ge", 0.5041, 0.2541, 0.18], ["Ge", 0.7459, 0.9959, 0.18], ["Ge", 0.5041, 0.7541, 0.18], ["Ge", 0.7459, 0.4959, 0.18], ["Ge", 0.125, 0.125, 0.1365], ["Ge", 0.375, 0.375, 0.1365], ["Ge", 0.125, 0.625, 0.1365], ["Ge", 0.375, 0.875, 0.1365], ["Ge", 0.625, 0.125, 0.1365], ["Ge", 0.875, 0.375, 0.1365], ["Ge", 0.625, 0.625, 0.1365], ["Ge", 0.875, 0.875, 0.1365], ["Ge", 0.9982, 0.9954, 0.0883], ["Ge", 0.2427, 0.2635, 0.0969], ["Ge", 0.9931, 0.5041, 0.0924], ["Ge", 0.2502, 0.7549, 0.0916], ["Ge", 0.5084, 0.9913, 0.0949], ["Ge", 0.7497, 0.2528, 0.0912], ["Ge", 0.4995, 0.495, 0.0916], ["Ge", 0.7555, 0.7479, 0.0931], ["Ge", 0.1234, 0.3809, 0.0507], ["Sn", 0.3842, 0.1391, 0.057], ["Ge", 0.1304, 0.8716, 0.0433], ["Sn", 0.3855, 0.6366, 0.0419], ["Ge", 0.6302, 0.3798, 0.0468], ["Sn", 0.8794, 0.1351, 0.0372], ["Ge", 0.6352, 0.8749, 0.0491], ["Sn", 0.9107, 0.663, 0.0416], ["Ge", 0.0527, 0.2423, 0.9974], ["Ge", 0.2418, 0.0309, 0.0126], ["Ge", 0.101, 0.7623, 0.9757], ["Ge", 0.2185, 0.5257, 0.0066], ["Ge", 0.5222, 0.2272, 0.0028], ["Ge", 0.7253, 0.0098, 0.9973], ["Ge", 0.5519, 0.7387, 0.9994], ["Ge", 0.7468, 0.53, 0.0121], ["O", 0.9848, 0.2444, 0.8052], ["O", 0.398, 0.4951, 0.8819], ["O", 0.8177, 0.9803, 0.8685], ["Zr", 0.7183, 0.1026, 0.9017], ["Zr", 0.4321, 0.5507, 0.5655], ["O", 0.0124, 0.1747, 0.7217], ["O", 0.9371, 0.8872, 0.5911], ["O", 0.9293, 0.2209, 0.6558], ["O", 0.6325, 0.7658, 0.7462], ["Zr", 0.3823, 0.156, 0.8219], ["O", 0.1798, 0.7466, 0.4902], ["O", 0.8845, 0.3788, 0.4734], ["O", 0.7747, 0.7914, 0.6629], ["O", 0.0287, 0.7843, 0.8717], ["O", 0.353, 0.9834, 0.979], ["O", 0.4849, 0.2196, 0.5024], ["O", 0.6566, 0.3115, 0.7648], ["Zr", 0.4319, 0.0578, 0.9313], ["Ta", 0.9795, 0.862, 0.7546], ["O", 0.0826, 0.5202, 0.7943], ["Zr", 0.8558, 0.1085, 0.7011], ["Zr", 0.3039, 0.2364, 0.7082], ["O", 0.7386, 0.1634, 0.8377], ["O", 0.39, 0.1636, 0.8838], ["O", 0.5496, 0.4579, 0.7238], ["O", 0.8697, 0.3562, 0.7318], ["Ta", 0.8578, 0.1625, 0.6019], ["O", 0.814, 0.1243, 0.7634], ["O", 0.6327, 0.9874, 0.7567], ["Ta", 0.1519, 0.4205, 0.9188], ["Zr", 0.425, 0.6109, 0.8409], ["Zr", 0.8868, 0.8502, 0.9038], ["O", 0.0307, 0.7091, 0.649], ["O", 0.4764, 0.306, 0.8356], ["O", 0.9695, 0.9537, 0.5018], ["Zr", 0.7292, 0.5785, 0.8417], ["O", 0.3779, 0.8683, 0.4716], ["O", 0.1036, 0.6072, 0.9825], ["O", 0.0583, 0.4813, 0.718], ["O", 0.4265, 0.2295, 0.9584], ["O", 0.3028, 0.1882, 0.5578], ["O", 0.1726, 0.2884, 0.665], ["O", 0.6156, 0.6277, 0.4742], ["Zr", 0.7468, 0.0008, 0.8055], ["O", 0.621, 0.8712, 0.8263], ["Zr", 0.3889, 0.1938, 0.6103], ["O", 0.584, 0.6501, 0.8678], ["Zr", 0.6207, 0.1222, 0.5318], ["O", 0.3059, 0.9688, 0.9001], ["O", 0.7448, 0.8149, 0.5628], ["O", 0.3254, 0.4392, 0.709], ["O", 0.074, 0.7486, 0.787], ["Ta", 0.5212, 0.8848, 0.7776], ["O", 0.4113, 0.7706, 0.8776], ["O", 0.8585, 0.8788, 0.7915], ["Ta", 0.2096, 0.4914, 0.7555], ["Zr", 0.716, 0.4504, 0.6012], ["O", 0.0742, 0.5251, 0.4916], ["O", 0.9001, 0.6316, 0.8221], ["O", 0.6028, 0.5121, 0.5666], ["Zr", 0.7388, 0.9033, 0.6141], ["O", 0.9237, 0.9448, 0.7091], ["O", 0.3479, 0.8287, 0.6606], ["O", 0.5632, 0.4172, 0.9398], ["O", 0.8849, 0.7072, 0.7361], ["O", 0.7646, 0.7425, 0.8893], ["O", 0.5705, 0.9942, 0.8989], ["O", 0.8066, 0.4576, 0.7972], ["O", 0.7803, 0.3011, 0.5849], ["Ta", 0.7112, 0.3644, 0.9261], ["Ta", 0.0372, 0.3215, 0.6918], ["O", 0.7703, 0.5391, 0.7105], ["O", 0.6285, 0.4218, 0.6549], ["O", 0.7171, 0.2286, 0.6889], ["O", 0.9837, 0.1422, 0.5745], ["O", 0.3399, 0.483, 0.7932], ["Ta", 0.1292, 0.6374, 0.529], ["O", 0.8041, 0.2252, 0.9319], ["O", 0.8288, 0.5823, 0.6053], ["O", 0.6053, 0.1037, 0.978], ["Ta", 0.2681, 0.9559, 0.6945], ["O", 0.6505, 0.6282, 0.9867], ["O", 0.2739, 0.5747, 0.5414], ["O", 0.0511, 0.3275, 0.95], ["O", 0.453, 0.4624, 0.5045], ["O", 0.0768, 0.5334, 0.8834], ["O", 0.4235, 0.7456, 0.7923], ["O", 0.4042, 0.2435, 0.7601], ["Ta", 0.8777, 0.8376, 0.5284], ["O", 0.5718, 0.993, 0.4973], ["O", 0.042, 0.0039, 0.7812], ["O", 0.5773, 0.6618, 0.673], ["Ta", 0.0729, 0.84, 0.6168], ["Zr", 0.5921, 0.8115, 0.8916], ["Ta", 0.4601, 0.4575, 0.6736], ["Zr", 0.4414, 0.3342, 0.9014], ["O", 0.1192, 0.1249, 0.4713], ["O", 0.7905, 0.4393, 0.9697], ["O", 0.2372, 0.6396, 0.7415], ["O", 0.7739, 0.9665, 0.9464], ["O", 0.5436, 0.8065, 0.9506], ["O", 0.7573, 0.4489, 0.8789], ["O", 0.4083, 0.5665, 0.6341], ["O", 0.2142, 0.163, 0.8152], ["O", 0.2642, 0.4599, 0.9585], ["Zr", 0.9204, 0.5403, 0.7586], ["O", 0.2328, 0.6736, 0.8393], ["O", 0.2428, 0.329, 0.8895], ["O", 0.5768, 0.5253, 0.8093], ["O", 0.4002, 0.3738, 0.5796], ["O", 0.5725, 0.8774, 0.6308], ["O", 0.1501, 0.1294, 0.9835], ["Ta", 0.7069, 0.3714, 0.7123], ["O", 0.1968, 0.7754, 0.9325], ["O", 0.7497, 0.0533, 0.5702], ["O", 0.2309, 0.8924, 0.8264], ["O", 0.429, 0.3015, 0.6614], ["O", 0.4575, 0.7189, 0.581], ["O", 0.1543, 0.7709, 0.5762], ["Ta", 0.0955, 0.1548, 0.7768], ["Ta", 0.7206, 0.7004, 0.7055], ["Zr", 0.2537, 0.7929, 0.7766], ["O", 0.224, 0.09, 0.7306], ["O", 0.7237, 0.2212, 0.4995], ["Ta", 0.4738, 0.7527, 0.6371], ["O", 0.7866, 0.8094, 0.4819], ["O", 0.3407, 0.0932, 0.6644], ["O", 0.1548, 0.8698, 0.7268], ["O", 0.8101, 0.0404, 0.6447], ["Ta", 0.0603, 0.6492, 0.8402], ["O", 0.4467, 0.0064, 0.8072], ["Ta", 0.3697, 0.3063, 0.5238], ["Zr", 0.8146, 0.2742, 0.7978], ["O", 0.1654, 0.3087, 0.7456], ["O", 0.3772, 0.9004, 0.7375], ["Ta", 0.2598, 0.8308, 0.8805], ["O", 0.5315, 0.1497, 0.5871], ["Ta", 0.9781, 0.5682, 0.624], ["O", 0.154, 0.9489, 0.6484], ["O", 0.0692, 0.5444, 0.5799], ["O", 0.9665, 0.4289, 0.6503], ["Zr", 0.4954, 0.3907, 0.7827], ["O", 0.9651, 0.7076, 0.5307], ["O", 0.6067, 0.2418, 0.9003], ["O", 0.2488, 0.3236, 0.4861], ["O", 0.9674, 0.8087, 0.9561]]}, "definitions": "The barrier for holes is the channel's valence edge less the insulator's, and that for electrons is the insulator's conduction edge less the channel's. By our own rule, the glass's valence edge passes over one filled level for every 20 anions, which in oxides usually puts it 0.2 to 0.7 eV under the highest, and with nitrogen can put it further. Its conduction edge passes over up to as many empty levels that are spread over fewer than ten atoms.", "notes_on_the_results": {"caveats": ["The channel has next to no gap in this calculation, and any that the real one has would lower the barrier for electrons."]}, "run_times": ["r²SCAN and HSE06 on the channel's crystal in our DFT code (8 atoms): 55 s on 16 vCPUs (Intel Xeon).", "melt, quench and vibrations of the glass with PET-MAD, 6 runs (104 atoms): 978 to 2,252 s each on 4 vCPUs (AMD EPYC, Intel Xeon).", "r²SCAN relaxation of the glass in our DFT code, 6 runs (104 atoms): 138 to 628 s each on 16 vCPUs (AMD EPYC, Intel Xeon).", "levels of the glass in our DFT code, once with HSE06 and twice with dielectric-dependent PBE0, 6 runs (104 atoms): 210 to 450 s each on 16 vCPUs (AMD EPYC).", "melt and quench of the insulator on the channel with PET-MAD, 10 runs (234 atoms): 643 to 1,625 s each on 16 vCPUs (AMD EPYC, Intel Xeon).", "r²SCAN relaxation of the stack in our DFT code, 10 runs (234 atoms): 294 to 571 s each on 16 vCPUs (AMD EPYC, Intel Xeon)."]}